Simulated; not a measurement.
{"formula": "Rh2MnGa", "space_group": "Fm-3m", "property": "magnetic ground state among collinear orders", "method": {"name": "r²SCAN", "program": "dft", "known_error": "On metals of V to Ni other than oxides and halides in our tests, it told rightly whether a magnet has a net moment or is an antiferromagnet in 82 of 96, made strong magnets' net moments 14% too large on average, and gave moments to 13 of 22 that have no magnetic order. Its competing phases and elements may have used any of our builds. Put on one zero, their energies agreed within 0.13 meV per atom in nine of ten, but about one magnetic run in fifty ended in another state."}, "notes": ["The moments are spins alone, and a site's is that within a sphere whose radius is about 0.4 of its atom's shortest bond.", "Plain r²SCAN's moments in the antiferromagnetic metals that we tested were about right where the measured ones are large, but 1 to 2 μB too high where those are about 2 μB or less. Plain r²SCAN also gives moments, small or large, to many metals that have no magnetic order."], "caution": "Some of these results are doubtful; see the notes after them.", "structure": {"cell": {"a": 6.025}, "sites": [["Rh", "8c", 0.25, 0.25, 0.25], ["Mn", "4a", 0, 0, 0], ["Ga", "4b", 0.5, 0.5, 0.5]], "relaxed_in": "r²SCAN", "starting_structure": "a calculated one from the Open Quantum Materials Database"}, "values": {"magnetic_order": "antiferromagnetic", "kind_of_order_is_decided_in_this_method": true, "net_moment_μB_per_formula_unit": 0.0, "site_moments_μB": {"Rh": [0.38, -0.38, 0.18, -0.18], "Mn": [3.86, -3.86]}, "list_of_orders": [{"order": "spins opposed in half of the Mn–Mn pairs at 4.26 Å and all at 6.02 Å", "energy_meV_per_magnetic_atom": -12.5}, {"order": "parallel spins", "energy_meV_per_magnetic_atom": 0}, {"order": "spins opposed in 2/3 of the Mn–Mn pairs at 4.26 Å and none at 6.02 Å", "energy_meV_per_magnetic_atom": 36}, {"order": "spins opposed in 2/3 of the Mn–Mn pairs at 4.26 Å and 1/3 at 6.02 Å", "energy_meV_per_magnetic_atom": 41}]}, "ground_state": {"method": "r²SCAN", "program": "dft", "energy_above_hull_meV_per_atom": 0}, "notes_on_the_results": {"notes": ["By their coarse meshes of k-points, the list's energies can be several meV off.", "Spins are opposed in 1/4 of the Mn–Mn pairs at 4.26 Å and in half at 6.03 Å. The spins form (111) layers 3.5 Å apart, two up and two down.", "This is the lowest state found from five collinear starts and from another calculation's result. The list's distances and energies, per Mn, are from rougher runs with fewer k-points, on the structure relaxed from parallel spins. The order that ends lowest has 1/4 at 4.26 Å and half at 6.02 Å opposed. With the two compared states relaxed and with the full k-points, this state lies 31 meV per Mn below parallel spins. The order that is lowest in the list ends 23 meV per Mn above this one.", "In its magnetic order, a distortion shifts atoms by up to 0.02 Å, which is averaged out in the structure that is given.", "The search for the ground state also went on from the structure and moments of another calculation of this crystal, which had ended lower than its usual starts, and whose times aren't counted here. That calculation began from its own structure, in space group Fm-3m, which may have been a measured one."]}}